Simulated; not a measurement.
{"formula": "Rb3KU2Se6", "space_group": "C2/m", "property": "electric field gradients and quadrupole couplings", "method": {"name": "r²SCAN+rVV10", "program": "dft", "known_error": "In our tests on 74 crystals, none a known magnet or with a U, 83 quadrupole couplings lay typically 10% from the measured ones, but small ones can be far off, and in four salts with nearly degenerate d orbitals Fe's Mössbauer splittings were mostly 1.6 to 3 times too large."}, "notes": ["The gradients are for atoms at rest. Vzz is the tensor's principal value of largest size. A coupling is the size of eQVzz/h, for the isotope's tabulated quadrupole moment Q (Stone, IAEA, INDC(NDS)-0833, 2021). A site's number counts its element's sites in the structure's order.", "Spin–orbit coupling is left out, which can move the gradients at and beside U. In our tests it moved some heavy elements' by next to nothing, and Bi's in Bi₂Se₃ by over half.", "The gradients are those of the magnetic state, whose order, uneven filling of the orbitals or slight distortion can give a site a gradient or an asymmetry that the structure's symmetry forbids. Where it makes a site's atoms differ, the largest is given. An NQR line leaves out the hyperfine field of that order, which would split it.", "The remaining notes are on the crystal's structure and ground state.", "A partly filled 5f shell has several states in r²SCAN, and a calculation can end in one that is up to 0.1 eV per atom above the lowest, with another gap and another ranking of the magnetic orders.", "The ground state's moments on uranium are the spins alone, without the orbital moments that spin–orbit coupling brings. The real moments on uranium, and their order, may be quite different, or they may vanish.", "r²SCAN puts the filled 5f levels of uranium too high and the empty ones too low, so the real gap may be much wider than r²SCAN's.", "With spin–orbit coupling a gap in r²SCAN+rVV10 is usually too narrow, so it needn't be nearer the real one than the gap without.", "r²SCAN+rVV10 can choose the wrong magnetic order, or give one to a crystal that really has none."], "caution": "Some of these results are doubtful; see the notes after them.", "structure": {"cell": {"a": 19.98, "b": 4.354, "c": 9.426, "beta": 106.7}, "sites": [["Rb", "2a", 0, 0, 0], ["Rb", "4i", 0.3459, 0, 0.6657], ["K", "2c", 0, 0, 0.5], ["U", "4i", 0.3317, 0, 0.1685], ["Se", "4i", 0.173, 0, 0.6361], ["Se", "4i", 0.1803, 0, 0.0525], ["Se", "4i", 0.4718, 0, 0.2396]], "relaxed_in": "r²SCAN+rVV10", "starting_structure": "a calculated one from the Alexandria database"}, "values": {"sites": {"Rb1": {"Vzz_1e21_V_per_m2": 6.94, "asymmetry": 0.78, "isotope": "87Rb", "quadrupole_coupling_size_MHz": 22.4, "highest_NQR_line_MHz": 12.3}, "Rb2": {"Vzz_1e21_V_per_m2": 3.75, "asymmetry": 0.92, "isotope": "87Rb", "quadrupole_coupling_size_MHz": 12.1, "highest_NQR_line_MHz": 6.85}, "K": {"Vzz_1e21_V_per_m2": 1.9, "asymmetry": 0.75, "Vzz_axis": "at 75° to its shortest bond (to Se)", "isotope": "39K", "quadrupole_coupling_size_MHz": 2.76, "highest_NQR_line_MHz": 1.51}, "U": {"Vzz_1e21_V_per_m2": null}, "Se1": {"Vzz_1e21_V_per_m2": -1.95, "asymmetry": 0.42}, "Se2": {"Vzz_1e21_V_per_m2": -1.18, "asymmetry": 0.47}, "Se3": {"Vzz_1e21_V_per_m2": 1.7, "asymmetry": 0.89}}}, "ground_state": {"method": "r²SCAN+rVV10", "program": "dft", "energy_above_hull_meV_per_atom": 15, "magnetic_order": "antiferromagnetic"}, "notes_on_the_results": {"notes": ["In 10²¹ V/m², Vzz comes out as +3.18 (asymmetry 0.62) at U. That isn't given as a value, since the f shell may be partly filled, and this calculation can't be relied on for which of its orbitals are filled.", "Where the asymmetry is near 1, Vzz's sign and axis say little."]}, "run_times": {"this_property": ["r²SCAN+rVV10 single point with electric field gradients (12 atoms, 108 k-points, spin-polarised): 9.2 min on 16 vCPUs (Intel Xeon)."]}}